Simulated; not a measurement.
{"formula": "CaSiN2", "space_group": "Pbca", "property": "the gap and the moments in a hybrid functional", "method": {"name": "a hybrid functional, starting from the crystal as relaxed in r²SCAN", "program": "dft", "settings": {"hybrid": "PBE0"}, "run_in": "PBE0", "as_run": ["The DFT code calculated the crystal as relaxed in r²SCAN, with no atom moved, in PBE0, which has 25% exact exchange at every range, with the rest of exchange and correlation from PBE."], "in_general": "Bands and any moments are made self-consistent in the hybrid from the ground state's magnetic order, with atoms held and without spin–orbit coupling. The less a crystal screens, the more exact exchange it needs. In our tests against 125 nonmagnetic solids' measured gaps, HSE06 was mostly nearer where PBE0 gave under 5 eV, which averaged 0.5 too wide. PBE0 was nearer above. Beyond 6.5 eV both fell short. The DFT code gives the levels and the moments, and our own scripts find the band edges among them."}, "notes": ["The DFT code calculated the crystal as relaxed in r²SCAN, with no atom moved, in PBE0, which has 25% exact exchange at every range, with the rest of exchange and correlation from PBE."], "values": {"band_gap_by_PBE0_in_eV": 5.48}, "structure": {"cell": {"a": 5.121, "b": 10.196, "c": 14.788}, "sites": [["Ca", "8c", 0.1521, 0.2257, 0.1875], ["Ca", "8c", 0.241, 0.509, 0.5651], ["Si", "8c", 0.1837, 0.23, 0.4373], ["Si", "8c", 0.2272, 0.5163, 0.812], ["N", "8c", 0.0949, 0.5232, 0.2156], ["N", "8c", 0.1486, 0.7231, 0.0354], ["N", "8c", 0.1953, 0.5732, 0.4091], ["N", "8c", 0.2234, 0.1799, 0.8382]], "relaxed_in": "r²SCAN", "starting_structure": "a measured one from the Crystallography Open Database"}, "notes_on_the_results": {"notes": ["Band gap (PBE0): 5.48 eV, direct, at Γ. r²SCAN's own gap is 4.01 eV, and direct."]}, "run_times": {"this_calculation": ["PBE0 single point with band energies (64 atoms, 8 k-points, bands at 5 k-points): 79 s on 32 vCPUs (Intel Xeon)."]}}